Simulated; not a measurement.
{"defect": "interstitial H", "place": "3.1 Å into the amorphous La₂O₃ from interface 1, amorphous La₂O₃ under amorphous SiO₂", "stack": "amorphous La₂O₃ on amorphous SiO₂", "series": ["interstitial H in a stack of amorphous La₂O₃ on amorphous SiO₂, by its depth at interface 1, amorphous La₂O₃ under amorphous SiO₂"], "model": "The clean cell has 195 atoms and is 11.0 × 11.0 Å in the plane. It repeats 13 Å of amorphous La₂O₃ and 13 Å of amorphous SiO₂, with no vacuum. The periodic stack has 13 Å of amorphous La₂O₃ and 13 Å of amorphous SiO₂, with two abrupt interfaces and no hydrogen. Both glasses were melted and quenched together, with walls to keep their cations from mixing, on the learned potential NEP89, and then annealed on the learned potential PET-MAD, while a restraint kept the layers from polarising along the normal. This one was chosen from 8 that r²SCAN relaxed, by their energies, gaps, built-in fields and odd coordinations. r²SCAN aged it by keeping whichever of 280 local disturbances lowered it, and relaxed its atoms and its period at a fixed area. It is one model of many possible local structures.", "method": "Plane-wave PAW DFT in our DFT code, with waves that fade out about a cutoff of 510 eV and end at 561, the one k-point (¼, ¼, ¼) and 0.01 eV of Gaussian smearing. The meta-GGA r²SCAN and the screened hybrid HSE06 each relaxed all the atoms, at a fixed lattice. The learned potential PET-MAD, which knows no charge, relaxed 66 starts near this site and proposed 21 forms. Rough neutral single points, and then the relaxed states' orbitals, suggested which charges could be stable with the Fermi level between about -1.7 and 5.4 eV on HSE06's scale below. No charge past ±4 was tried, nor past ±2 in a cell that differs from the clean one only by an O atom or an added H. r²SCAN relaxed the likeliest forms, and some that were built by rule, with the charge +1, 0 or −1. In each charge that it held, it also relaxed any new form among the lowest two that another learned potential found from those forms and 32 or more distortions. That search had two rounds, whose starts and forms are counted together, repeats included. The second had more and other distortions, and handed up to twice as many forms to r²SCAN. HSE06 relaxed the lowest of them and further starts, with the charge +1, 0 or −1. Each charge's lowest state was then solved again, in every functional, with a free spin and a search for lower electronic states. A charge counts only if it stays at the defect. Its periodic images are removed by this study's own solution of Komsa and Pasquarello's model, with a Gaussian charge and a fitted dipole between layers of calculated permittivity, lined up at the far atoms. As a check, HSE06 relaxed each state again in a cell of twice the area, without that search. A layer's band edges are calculated apart, in the same functional on a k-mesh, and lined up by the potential at its inner atoms. They are the bulk material's, and lack a thin layer's confinement, though a monolayer's are those of the lone sheet. A crystal's have r²SCAN's shift from spin–orbit coupling, which nothing else has, and a glass's lie in the tails of its bands. No energy has vibrations or temperature.", "known_errors": "Against 10 measured levels of dangling bonds at Si and SiC under SiO₂, HSE06 was 0.58 eV off on average (28% of the gap). That failed our check, as it did no better between like cases than predicting no change. On Si its +1/0 levels were on average 0.31 eV too low (28%), and its 0/−1 levels 0.13 eV too high (12%). On SiC those of a C adatom over a second-layer C, which may not be the measured centre, were 2.01 eV too high (62%). Against 46 measured levels of main-group defects in bulk crystals, placed in the middle of such stacks' channels, HSE06 gave a value for 43, and was 0.13 eV off on average (7% of the gap). That missed our marks, but beat predicting no change between like cases. Against 24 measured levels of transition metals placed likewise, HSE06 was 0.18 eV off on average (13% of the gap). That passed our check. Against 9 measured levels in insulators, which are less surely assigned, HSE06 gave a value for 7, and was 0.54 eV off on average (8% of the insulator's calculated gap), mostly too low. That missed our marks, but beat predicting no change between like cases. Against 36 measured valence offsets at insulators, HSE06 was 0.73 eV off on average (36% of their size), mostly too low. That missed our marks, but beat predicting no change between like cases. HSE06's isotropic hyperfine couplings were a median of 22% from 9 measured ones. That missed our marks, but beat predicting no change between like cases. A 4×4 k-mesh moved r²SCAN's formation energies of seven defects by up to 0.03 eV (about 1%) in a stack on Si that is 12 Å wide, and a Si vacancy's by 0.18 eV (about 5%) in one of 11 Å. The search for forms had one round unless the method says two, and it can miss a lower one, above all in a glass. After one round, a harder search put some charge over 0.1 eV lower in r²SCAN in 18 of 70 random defects, by 0.55 eV on average (19% of those formation energies) and up to 1.3. After two, a third round did so in 8 of 50 others, by 0.47 eV on average (23% of those formation energies) and up to 1.0. A state with fewer than two unpaired electrons had our DFT code's light search for lower electronic states, and its standard one lowered none of 180 such states. In 139 defects, VASP's r²SCAN levels on the same structures differed by 0.02 eV on average (0.8% of the first layer's HSE06 gap).", "notes": ["In HSE06's charge 0 the H is no atom or hydride, but still a proton on an anion, and each electron beyond charge +1 lies on the stack's own atoms beside it.", "In the cell of twice the area, the stack rearranged far from the defect in charge +1 and 0, so that gives no check."], "conventions": "Edges, levels and orbitals count from each functional's own valence edge of amorphous La₂O₃, where that layer comes nearest to the defect. A formation energy has the Fermi level there, and exchanges atoms with H₂ molecules. Atoms keep their numbers in the clean stack. The near atoms' places count from the defect's centre, with z across the layers. Each is at its periodic image nearest that, so a bond may cross the cell's edge. An IAO charge is an atom's charge in our DFT code's intrinsic atomic orbitals. A distortion includes any shift of whole layers against each other, which so small a cell can exaggerate.", "band_edges_eV": {"HSE06": {"amorphous La₂O₃": {"valence": 0.0, "conduction": 4.72}, "amorphous SiO₂": {"valence": -2.11, "conduction": 5.37}}, "HISS": {"amorphous La₂O₃": {"valence": 0.0, "conduction": 5.35}, "amorphous SiO₂": {"valence": -2.38, "conduction": 6.16}}, "TASK": {"amorphous La₂O₃": {"valence": 0.0, "conduction": 4.85}, "amorphous SiO₂": {"valence": -2.17, "conduction": 6.33}}, "r²SCAN": {"amorphous La₂O₃": {"valence": 0.0, "conduction": 3.73}, "amorphous SiO₂": {"valence": -1.89, "conduction": 4.47}}}, "lowest held charges as the Fermi level rises through the gap of amorphous La₂O₃": {"HSE06": ["+1", "−1"], "HISS": ["+1", "−1"], "TASK": ["+1", "−1"], "r²SCAN": ["+1", "−1"]}, "charge_transition_levels": [{"charges": "+1/0", "eV": {"HSE06": 4.05, "HISS": 4.58, "TASK": 3.83, "r²SCAN": 3.3}, "against amorphous La₂O₃": {"in the gap": ["HSE06", "HISS", "TASK", "r²SCAN"]}, "in_HSE06": {"both_charges_can_be_the_lowest": false, "note": "The two charges differ in their bonds, so the distortion and any relaxation energy include that rebonding, which may have a barrier.", "from the edges of amorphous La₂O₃, eV": {"over_valence": 4.05, "under_conduction": 0.68}, "from the edges of amorphous SiO₂, eV": {"over_valence": 6.15, "under_conduction": 1.32}, "at the fixed atoms of charge 0": {"vertical_level_eV": 2.9, "relaxation_energy_eV": 1.15}}}, {"charges": "+1/−1", "eV": {"HSE06": 3.33, "HISS": 3.85, "TASK": 2.71, "r²SCAN": 2.57}, "against amorphous La₂O₃": {"in the gap": ["HSE06", "HISS", "TASK", "r²SCAN"]}, "in_HSE06": {"both_charges_can_be_the_lowest": true, "note": "The two charges differ in their bonds, so the distortion and any relaxation energy include that rebonding, which may have a barrier.", "from the edges of amorphous La₂O₃, eV": {"over_valence": 3.33, "under_conduction": 1.39}, "from the edges of amorphous SiO₂, eV": {"over_valence": 5.44, "under_conduction": 2.03}}}, {"charges": "0/−1", "eV": {"HSE06": 2.62, "HISS": 3.11, "TASK": 1.58, "r²SCAN": 1.84}, "against amorphous La₂O₃": {"in the gap": ["HSE06", "HISS", "TASK", "r²SCAN"]}, "in_HSE06": {"both_charges_can_be_the_lowest": false, "note": "The two charges differ in their bonds, so the distortion and any relaxation energy include that rebonding, which may have a barrier.", "from the edges of amorphous La₂O₃, eV": {"over_valence": 2.62, "under_conduction": 2.11}, "from the edges of amorphous SiO₂, eV": {"over_valence": 4.72, "under_conduction": 2.75}, "at the fixed atoms of charge 0": {"vertical_level_eV": 4.89, "relaxation_energy_eV": 2.27}, "at the fixed atoms of charge −1": {"vertical_level_eV": 0.05, "relaxation_energy_eV": 2.57}}}], "U = E(q+1) + E(q−1) − 2E(q), in eV, by q": {"0": {"HSE06": -1.43, "HISS": -1.47, "TASK": -2.25, "r²SCAN": -1.46}}, "charge_states": [{"charge": "+1", "formation_energy_eV": {"HSE06": -3.04, "HISS": -3.6, "r²SCAN": -2.31}, "in_HSE06": {"net_spin_moment_mu_B": 0, "atoms": [{"atom": "H196", "bonds_angstrom": {"O62": 0.966, "La12": 2.697}, "bond_angles_degrees": [85.2], "iao_charge": 0.35}, {"atom": "La8", "bonds_angstrom": {"O132": 2.244, "O153": 2.303, "O66": 2.33, "O81": 2.557, "O56": 2.773, "O195": 2.856}, "iao_charge": 1.06, "iao_charge_in_the_clean_stack": 1.1}, {"atom": "O178", "bonds_angstrom": {"La3": 2.333, "La20": 2.38, "La10": 2.51, "La35": 2.778}, "bond_angles_degrees": [88.6, 100.2, 103.3, 103.6, 111.3, 140.7], "iao_charge": -0.72, "iao_charge_in_the_clean_stack": -0.75}, {"atom": "La17", "bonds_angstrom": {"O190": 2.286, "O146": 2.291, "O153": 2.378, "O48": 2.54, "O89": 2.608, "O54": 2.705}, "iao_charge": 1.12, "iao_charge_in_the_clean_stack": 1.1}, {"atom": "O142", "bonds_angstrom": {"La24": 2.315, "La31": 2.323, "La27": 2.365}, "bond_angles_degrees": [102.3, 116.7, 128.8], "iao_charge": -0.7, "iao_charge_in_the_clean_stack": -0.74}, {"atom": "La27", "bonds_angstrom": {"O142": 2.365, "O79": 2.367, "O47": 2.379, "O131": 2.39, "O66": 2.454, "O153": 2.583}, "iao_charge": 1.05, "iao_charge_in_the_clean_stack": 1.07}, {"atom": "O55", "bonds_angstrom": {"La13": 2.393, "La28": 2.462, "La18": 2.724, "La16": 2.895}, "bond_angles_degrees": [84.0, 93.5, 101.3, 108.6, 137.0, 138.9], "iao_charge": -0.81, "iao_charge_in_the_clean_stack": -0.78}, {"atom": "La33", "bonds_angstrom": {"O73": 2.29, "O128": 2.31, "O75": 2.403, "O193": 2.424, "O41": 2.645, "O81": 2.84}, "iao_charge": 1.09, "iao_charge_in_the_clean_stack": 1.1}], "new_bonds_angstrom": {"La8–O81": 2.56, "La12–H196": 2.7, "La17–O89": 2.61, "La18–O55": 2.72, "La19–O168": 2.61, "La35–O178": 2.78, "O62–H196": 0.97}, "broken_bonds_angstrom": {"La8–O178": 3.54, "La17–O142": 3.31, "La27–O55": 3.64, "La33–O58": 3.55}, "largest_move_of_a_host_atom_angstrom": {"within 5 Å": 0.75, "beyond": 0.89}, "included_correction_for_periodic_images_eV": -0.03, "near_atoms_angstrom": {"O62": [-0.32, 0.19, 0.49], "H196": [-0.73, -0.42, -0.13], "La34": [2.37, 1.33, 1.03], "La24": [0.84, -2.72, 0.71], "La12": [-2.39, 1.63, -0.69], "La3": [0.87, 1.34, -2.78], "O134": [-2.71, -0.46, -1.66], "La15": [-1.35, 0.36, 2.9], "O45": [2.67, -1.22, 1.37], "O131": [-0.59, -3.21, -1.14], "O89": [2.3, 2.32, -1.12], "O63": [0.92, 1.23, 3.22], "O187": [-0.95, -2.12, 2.82], "O168": [-0.99, 2.93, -2.02], "O167": [-3.02, 1.42, 1.62], "O47": [1.06, -0.85, -3.61], "O142": [2.39, -2.91, -1.0], "La28": [-2.77, -2.75, -1.82], "La27": [1.01, -3.12, -2.91], "O190": [2.11, 3.57, 1.41], "La31": [4.37, -1.71, -0.76], "O178": [2.87, 1.68, -3.93], "O48": [0.65, -5.04, 0.83], "O195": [-0.02, 1.77, -4.89], "O55": [-2.28, -2.19, -4.17], "La20": [4.44, 2.05, -2.18], "La18": [-3.96, -0.09, -3.72], "La17": [2.52, 4.83, -0.46], "La16": [-0.35, -0.57, -5.6], "O153": [1.04, 5.39, -2.22], "La35": [3.42, -0.91, -4.76], "O79": [3.01, -3.16, -4.16], "O54": [3.54, -4.73, 1.6], "La8": [0.72, 4.47, -4.31], "O66": [0.25, -4.33, -4.9], "O146": [4.52, 4.6, -1.55], "O132": [-1.47, 4.5, -4.83], "La10": [2.46, 2.3, -6.33], "La13": [-2.23, -4.21, -5.44], "O56": [0.62, 3.63, -6.95], "O73": [-5.28, 4.22, -4.16], "O81": [2.96, 5.01, -5.41], "O41": [-4.9, -4.18, -5.33], "O128": [-3.19, 4.73, -6.89], "O75": [4.75, 2.38, -7.3], "La33": [-5.44, 4.48, -6.44], "O193": [5.32, -4.9, -8.22]}}, "higher_forms_without_the_electronic_search": {"r²SCAN": [{"eV_higher": 0.28, "net_spin_moment_mu_B": 0, "new_bonds_angstrom": {"La8–O81": 2.92, "O48–H196": 0.97}, "broken_bonds_angstrom": {"La8–O168": 3.2, "La19–O177": 3.15}}, {"eV_higher": 0.79, "net_spin_moment_mu_B": 0, "new_bonds_angstrom": {"La7–O166": 3.0, "La8–O81": 3.04, "La17–O89": 2.58, "La25–O64": 2.55, "La25–H196": 2.7, "O186–H196": 1.01}, "broken_bonds_angstrom": {"La24–O62": 3.39, "La34–O64": 3.84}}, {"eV_higher": 0.88, "net_spin_moment_mu_B": 0, "new_bonds_angstrom": {"La5–O183": 3.1, "La7–O166": 2.99, "La17–O89": 2.59, "La25–O64": 2.56, "La25–H196": 2.67, "O42–H196": 1.05}, "broken_bonds_angstrom": {"La24–O62": 3.34, "La34–O64": 3.88}}, {"eV_higher": 0.98, "net_spin_moment_mu_B": 0, "new_bonds_angstrom": {"La5–O140": 2.59, "La8–O81": 2.96, "O186–H196": 0.96}, "broken_bonds_angstrom": {"La8–O168": 3.32, "La15–O140": 3.59, "La25–O186": 4.83}}]}}, {"charge": "0", "formation_energy_eV": {"HSE06": 1.01, "HISS": 0.98, "r²SCAN": 0.99}, "in_HSE06": {"net_spin_moment_mu_B": 1, "atoms": [{"atom": "H196", "bonds_angstrom": {"O62": 0.982}, "iao_charge": 0.29}, {"atom": "La8", "bonds_angstrom": {"O132": 2.248, "O153": 2.27, "O66": 2.354, "O81": 2.569, "O56": 2.801, "O195": 2.823}, "iao_charge": 1.06, "iao_charge_in_the_clean_stack": 1.1}, {"atom": "O178", "bonds_angstrom": {"La3": 2.344, "La20": 2.393, "La10": 2.516, "La35": 2.698}, "bond_angles_degrees": [90.2, 100.8, 100.9, 105.9, 111.0, 140.9], "iao_charge": -0.73, "iao_charge_in_the_clean_stack": -0.75}, {"atom": "La24", "bonds_angstrom": {"O48": 2.326, "O142": 2.337, "O131": 2.41, "O45": 2.427, "O181": 2.756, "O187": 2.869}, "iao_charge": 1.07, "iao_charge_in_the_clean_stack": 1.19}, {"atom": "O62", "bonds_angstrom": {"H196": 0.982, "La15": 2.45, "La12": 2.636, "La34": 2.784}, "bond_angles_degrees": [84.8, 96.8, 100.9, 108.3, 133.3, 138.6], "iao_charge": -0.81, "iao_charge_in_the_clean_stack": -0.8}, {"atom": "La27", "bonds_angstrom": {"O79": 2.374, "O131": 2.38, "O47": 2.384, "O142": 2.408, "O66": 2.451, "O153": 2.617}, "iao_charge": 1.03, "iao_charge_in_the_clean_stack": 1.07}, {"atom": "O55", "bonds_angstrom": {"La13": 2.367, "La28": 2.45, "La18": 2.687, "La16": 3.054}, "bond_angles_degrees": [84.9, 93.5, 99.7, 109.4, 135.5, 140.7], "iao_charge": -0.81, "iao_charge_in_the_clean_stack": -0.78}, {"atom": "La33", "bonds_angstrom": {"O73": 2.268, "O128": 2.324, "O75": 2.408, "O193": 2.445, "O41": 2.638, "O81": 2.796}, "iao_charge": 1.08, "iao_charge_in_the_clean_stack": 1.1}], "new_bonds_angstrom": {"La8–O81": 2.57, "La17–O89": 2.63, "La18–O55": 2.69, "La19–O168": 2.64, "La34–O62": 2.78, "La35–O178": 2.7, "O62–H196": 0.98}, "broken_bonds_angstrom": {"La8–O178": 3.59, "La24–O62": 3.56, "La27–O55": 3.71, "La33–O58": 3.58}, "largest_move_of_a_host_atom_angstrom": {"within 5 Å": 0.82, "beyond": 0.97}, "hirshfeld_spins": {"La3": 0.22, "La24": 0.14, "La34": 0.11, "H196": 0.1}, "hyperfine_couplings_MHz": [{"atom": "La3", "isotope": "La-139", "isotropic": 345.0, "principal_values": [324.1, 328.4, 382.4]}, {"atom": "La24", "isotope": "La-139", "isotropic": 143.7, "principal_values": [131.5, 133.0, 166.5]}, {"atom": "La34", "isotope": "La-139", "isotropic": 75.7, "principal_values": [66.0, 67.8, 93.3]}, {"atom": "La31", "isotope": "La-139", "isotropic": 33.8, "principal_values": [30.4, 30.8, 40.2]}], "localised_orbitals": [{"eV": 3.36, "spin": "up", "filling": 1.0, "share_on_the_near_atoms": 0.84, "largest_shares": {"H196": 0.34, "La3": 0.12, "O47": 0.07, "La24": 0.06}}, {"eV": 4.83, "spin": "down", "filling": 0.0, "share_on_the_near_atoms": 0.65, "largest_shares": {"H196": 0.2, "La3": 0.11, "O47": 0.05, "La24": 0.04}}], "included_correction_for_periodic_images_eV": 0.0, "near_atoms_angstrom": {"H196": [0.0, 0.0, 0.0], "O62": [-0.34, 0.59, 0.71], "La34": [2.31, 1.37, 0.99], "La12": [-2.38, 1.56, -0.66], "La24": [0.86, -2.76, 0.66], "La3": [0.91, 1.3, -2.76], "La15": [-1.33, 0.4, 2.94], "O45": [2.67, -1.29, 1.34], "O134": [-2.86, -0.5, -1.62], "O89": [2.3, 2.4, -1.17], "O131": [-0.6, -3.33, -1.17], "O187": [-0.93, -2.09, 2.8], "O63": [0.96, 1.26, 3.27], "O168": [-1.02, 2.86, -2.06], "O167": [-3.06, 1.43, 1.66], "O47": [1.08, -0.89, -3.77], "O142": [2.47, -3.22, -0.97], "La28": [-2.77, -2.77, -1.78], "La27": [1.03, -3.11, -2.9], "O181": [1.31, -3.38, 3.31], "O178": [2.9, 1.62, -3.96], "O48": [0.63, -5.07, 0.84], "O195": [0.02, 1.78, -4.93], "O55": [-2.36, -2.22, -4.13], "La20": [4.43, 2.04, -2.17], "La18": [-3.99, -0.13, -3.68], "La16": [-0.31, -0.53, -5.65], "O153": [1.02, 5.35, -2.24], "La35": [3.4, -0.91, -4.77], "O79": [3.03, -3.19, -4.17], "La8": [0.71, 4.44, -4.3], "O66": [0.25, -4.32, -4.88], "O132": [-1.48, 4.5, -4.82], "La10": [2.43, 2.3, -6.33], "La13": [-2.24, -4.21, -5.4], "O56": [0.6, 3.65, -6.98], "O81": [2.95, 4.96, -5.44], "O73": [-5.28, 4.22, -4.16], "O41": [-4.9, -4.19, -5.33], "O128": [-3.21, 4.71, -6.9], "O75": [4.75, 2.38, -7.31], "La33": [-5.47, 4.47, -6.41], "O193": [5.33, -4.9, -8.22]}}, "higher_forms_without_the_electronic_search": {"r²SCAN": [{"eV_higher": 0.72, "net_spin_moment_mu_B": 1, "new_bonds_angstrom": {"La5–O38": 2.94, "La19–H196": 2.6, "O48–H196": 0.98}}]}}, {"charge": "−1", "formation_energy_eV": {"HSE06": 3.62, "HISS": 4.09, "r²SCAN": 2.82}, "in_HSE06": {"net_spin_moment_mu_B": 0, "atoms": [{"atom": "H196", "bonds_angstrom": {"La25": 2.374, "La19": 2.641, "La12": 2.672}, "bond_angles_degrees": [92.7, 94.2, 100.8], "iao_charge": -0.29}], "new_bonds_angstrom": {"La11–O74": 2.93, "La12–H196": 2.67, "La19–H196": 2.64, "La25–H196": 2.37}, "largest_move_of_a_host_atom_angstrom": {"within 5 Å": 0.55, "beyond": 0.23}, "localised_orbitals": [{"eV": 0.57, "spin": "both", "filling": 1.0, "share_on_the_near_atoms": 0.89, "largest_shares": {"H196": 0.53, "O74": 0.11}}], "included_correction_for_periodic_images_eV": 0.0, "near_atoms_angstrom": {"O62": [-0.58, 0.06, 0.69], "La24": [0.56, -2.27, 0.64], "La12": [-2.22, 1.5, -0.63], "O89": [2.16, 1.39, -1.13], "La34": [2.25, 1.5, 1.09], "La3": [0.71, 1.01, -2.79], "O45": [2.6, -1.09, 1.33], "La15": [-1.33, 0.43, 2.8], "O131": [-0.68, -3.1, -1.18], "O134": [-2.69, -0.37, -2.06], "H196": [-0.9, 3.26, 0.89], "O168": [-0.95, 2.77, -2.18], "O63": [0.92, 1.37, 3.26], "O187": [-0.91, -2.1, 2.86], "O167": [-3.12, 1.51, 1.57], "O142": [2.3, -2.93, -0.97], "O47": [1.17, -1.06, -3.78], "La25": [-2.81, 3.85, 2.17], "La19": [-1.07, 5.43, -0.61]}}, "change of HSE06's formation energy in a cell of twice the area, eV": 0.06, "higher_forms_without_the_electronic_search": {"r²SCAN": [{"eV_higher": 0.77, "net_spin_moment_mu_B": 0, "new_bonds_angstrom": {"La5–H196": 2.36, "Si125–H196": 1.6}}, {"eV_higher": 0.93, "net_spin_moment_mu_B": 0, "new_bonds_angstrom": {"La5–O78": 2.86, "La7–H196": 2.37, "Si110–H196": 1.58}}, {"eV_higher": 1.04, "net_spin_moment_mu_B": 0, "new_bonds_angstrom": {"La5–H196": 2.29, "Si106–H196": 1.58}}, {"eV_higher": 1.12, "net_spin_moment_mu_B": 0, "new_bonds_angstrom": {"La5–H196": 2.36, "La8–O81": 2.81, "La17–O89": 2.63, "La18–O55": 3.04, "La35–O178": 2.81, "Si106–H196": 1.6}, "broken_bonds_angstrom": {"La8–O178": 3.44, "La17–O142": 3.3, "La24–O62": 3.26, "La27–O55": 3.44, "La33–O58": 3.28}}, {"eV_higher": 1.91, "net_spin_moment_mu_B": 0, "new_bonds_angstrom": {"La8–O81": 2.63, "La10–O195": 2.8, "La17–O89": 2.67, "La18–O55": 2.66, "La34–H196": 2.78, "La35–O178": 2.66, "O62–H196": 1.03}, "broken_bonds_angstrom": {"La8–O168": 3.19, "La8–O178": 3.6, "La24–O62": 3.35, "La27–O55": 3.7, "La33–O58": 3.5}}, {"eV_higher": 2.82, "net_spin_moment_mu_B": 0, "new_bonds_angstrom": {"La5–O38": 2.98, "La11–O74": 3.04, "La19–H196": 2.41, "O48–H196": 1.03}}]}}], "agreement_of_the_functionals": {"formation_energies_of_one_sign": "3 of 3"}, "run_times": ["r²SCAN relaxation in our DFT code, 25 runs (195 to 196 atoms): 94 to 1,936 s each on 16 vCPUs (AMD EPYC, AMD EPYC 9755, Intel Xeon, Intel Xeon 6975P-C).", "search of the defect's forms with the learned potential PET-MAD, 2 runs (196 atoms): 260 to 345 s each on 16 vCPUs (AMD EPYC, Intel Xeon).", "r²SCAN single point with a search for lower states in our DFT code (195 atoms): 114 s on 16 vCPUs (AMD EPYC).", "r²SCAN rough single points on the proposed forms in our DFT code, 6 runs (196 atoms): 55 to 594 s each on 16 vCPUs (AMD EPYC, Intel Xeon).", "relaxations with a learned potential, and not DFT, 6 runs (196 atoms): 8 to 19 s each on one shared H100.", "r²SCAN single point with a search for lower states in our DFT code, 3 runs (196 atoms): 12 to 13 s each on one H100.", "HSE06 relaxation in our DFT code, 5 runs (195 to 196 atoms): 438 to 2,606 s each on 16 vCPUs (AMD EPYC, Intel Xeon, Intel Xeon 6975P-C).", "HSE06 single point with a search for lower states in our DFT code (195 atoms): 28 s on one H200.", "HSE06 single point with a search for lower states in our DFT code, 6 runs (196 atoms): 494 to 1,676 s each on 32 vCPUs (AMD EPYC, Intel Xeon).", "HISS single point with a search for lower states in our DFT code, 3 runs (196 atoms): 655 to 867 s each on 32 vCPUs (AMD EPYC, Intel Xeon).", "HISS single point with a search for lower states in our DFT code (195 atoms): 43 s on one H200.", "TASK single point with a search for lower states in our DFT code, 4 runs (195 to 196 atoms): 116 to 298 s each on 16 vCPUs (AMD EPYC, Intel Xeon).", "HSE06 relaxation in our DFT code, 4 runs (390 to 391 atoms): 36 to 123 s each on one H100."]}